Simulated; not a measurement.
{"formula": "TaMo3BeB3", "space_group": "Amm2", "property": "relaxed structure and formation energy", "method": {"name": "r²SCAN", "program": "dft", "known_error": "On alloys and other crystals with few anions or none in our tests, it missed measured formation enthalpies by 0.05 eV per atom and volumes by 1.5% on average. Its competing phases and elements may have used any of our builds. Put on one zero, their energies agreed within 0.13 meV per atom in nine of ten, but about one magnetic run in fifty ended in another state."}, "notes": ["A learned potential took the relaxation's first steps, and DFT finished it. No distortion of lower symmetry was looked for, except any that an order of spins or orbitals brings, so the crystal may be unstable against one.", "The values with spin–orbit coupling rest on a further run, with no atom moved. All the others leave it out.", "The hull is built from a list of measured and predicted phases of these elements, in the same method. Most of those were relaxed by a learned potential and then loosely by DFT, which in a few left the potential's cell as it was.", "In our tests the cohesive energies of 22 transition metals missed by 0.4 eV per atom on average, and a compound carries its elements' errors in proportion.", "The states at the Fermi level are averaged over about 0.1 eV.", "A label such as Mo1 counts that element's sites, in the structure's order.", "Our list of phases has no other structure of this formula, so none was compared."], "structure": {"cell": {"a": 6.3, "b": 3.193, "c": 8.575}, "sites": [["Ta", "2a", 0, 0, 0], ["Mo", "2b", 0.5, 0, 0.0043], ["Mo", "4c", 0.245, 0, 0.2952], ["Be", "2b", 0.5, 0, 0.7148], ["B", "2a", 0, 0, 0.7083], ["B", "4c", 0.2478, 0, 0.5867]], "relaxed_in": "r²SCAN", "before_relaxation": {"source": "a calculated one, made by putting other elements into a structure from the Materials Project or the Crystallography Open Database and relaxing it with the learned potential PET-OMat", "space_group": "Amm2", "cell": {"a": 6.328, "b": 3.208, "c": 8.599}, "sites": [["Ta", "2a", 0, 0, 0], ["Mo", "2b", 0.5, 0, 0.0027], ["Mo", "4c", 0.2445, 0, 0.2937], ["Be", "2b", 0.5, 0, 0.7133], ["B", "2a", 0, 0, 0.708], ["B", "4c", 0.2477, 0, 0.5858]]}}, "values": {"formation_energy_eV_per_atom": -0.581, "energy_above_hull_meV_per_atom": 0, "cohesive_energy_eV_per_atom": 6.48, "band_gap_eV": 0.0, "states_at_fermi_level_per_eV_per_atom": 0.41, "unenhanced_sommerfeld_coefficient_mJ_per_K2_per_mol_of_atoms": 0.97, "density_g_per_cm3": 9.82, "volume_Å3_per_atom": 10.78, "magnetic_order": "none", "formation_energy_with_spin_orbit_eV_per_atom": -0.58, "band_gap_with_spin_orbit_eV": 0.0, "states_at_fermi_level_with_spin_orbit_per_eV_per_atom": 0.41, "dimensions_of_bonding": 3, "is_polar": true, "nearest_neighbours_Å": {"B–B": 1.88, "Be–B": 1.93, "Mo–B": 2.34, "Ta–B": 2.35}, "neighbours": {"Ta": "7 B (4 at 2.35, 2 at 2.40 and 1 at 2.50 Å), 8 Mo (4 at 2.83, 2 at 2.96 and 2 at 3.15 Å) and 2 Ta at 3.19 Å", "Mo1": "4 B at 2.36 Å, 3 Be (2 at 2.41 and 1 at 2.48 Å), 8 Mo (4 at 2.89, 2 at 2.97 and 2 at 3.19 Å) and 2 Ta at 3.15 Å", "Mo2": "5 B (2 at 2.34, 2 at 2.40 and 1 at 2.50 Å), 2 Be at 2.37 Å, 3 Ta (2 at 2.83 and 1 at 2.96 Å) and 7 Mo at 2.89 to 3.21 Å", "Be": "2 B at 1.93 Å (111° apart) and 7 Mo (4 at 2.37, 2 at 2.41 and 1 at 2.48 Å)", "B1": "2 B at 1.88 Å (113° apart), 4 Mo at 2.34 Å and 3 Ta (2 at 2.40 and 1 at 2.50 Å)", "B2": "1 B at 1.88 Å, 1 Be at 1.93 Å, 2 Ta at 2.35 Å and 5 Mo (2 at 2.36, 2 at 2.40 and 1 at 2.50 Å)"}, "shortest_distances_of_other_pairs_Å": {"Be–Be": 3.19, "Ta–Be": 3.98}, "lowest_mixture_of_other_formulas": [{"formula": "Mo2BeB", "space_group": "Amm2", "share_of_atoms": 0.5, "formation_energy_eV_per_atom": -0.437, "structure_is_from": "OQMD"}, {"formula": "TaMoB2", "space_group": "Amm2", "share_of_atoms": 0.5, "formation_energy_eV_per_atom": -0.71, "structure_is_from": "the Materials Project"}], "energy_above_that_mixture_meV_per_atom": -7}, "notes_on_the_results": {"notes": ["The formation energy is relative to bcc Ta, bcc Mo, hcp Be and α-rhombohedral B.", "No lower state came from starting with parallel or opposed spins."]}, "run_times": {"relaxation_and_ground_state": ["The learned potential PET-MAD, first guess at the structure, which DFT may not use (8 atoms): 14 s on 4 vCPUs (AMD EPYC).", "r²SCAN single point, 9 runs (8 atoms): from 5 s (120 k-points, spin-polarised) to 11 s (400 k-points, spin-polarised, light settings) on 4 vCPUs (AMD EPYC), summing to 70 s.", "r²SCAN single point, 3 runs (16 atoms, 192 k-points, spin-polarised, light settings): 6 to 24 s each on 16 vCPUs, summing to 36 s.", "r²SCAN relaxation (8 atoms, 432 k-points, 6 steps): 5 s on 16 vCPUs (AMD EPYC).", "r²SCAN single point with band energies (8 atoms, 540 k-points, bands at 404 k-points): 12 s on 16 vCPUs (Intel Xeon).", "r²SCAN single point with density of states (8 atoms, 300 k-points, 2,400-point k-mesh for the density of states): 13 s on 16 vCPUs (Intel Xeon).", "r²SCAN+SOC single point with density of states (8 atoms, 300 k-points, 2,400-point k-mesh for the density of states): 42 s on 16 vCPUs (Intel Xeon).", "Together these used 34 vCPU-minutes."]}}